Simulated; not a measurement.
{"formula": "EuHg5", "space_group": "Cmmm", "property": "relaxed structure and formation energy", "method": {"name": "r²SCAN", "program": "our DFT code", "known_error": "On alloys and other crystals with few anions or none in our tests, it missed measured formation enthalpies by 0.05 eV per atom and volumes by 1.5% on average. Its competing phases and elements may have used any of our builds. Put on one zero, their energies agreed within 0.13 meV per atom in nine of ten, but about one magnetic run in fifty ended in another state."}, "notes": ["A learned potential took the relaxation's first steps, and DFT finished it. No distortion of lower symmetry was looked for, except any that an order of spins or orbitals brings, so the crystal may be unstable against one.", "The values with spin–orbit coupling rest on a further run, with no atom moved and the spins started along c. All the others leave it out. In our tests on six compounds, our DFT code and VASP differed by 0.01 eV per atom on average in the coupling's effect on the formation energy.", "The hull is built from a list of measured and predicted phases of these elements, in the same method. Most of those were relaxed by a learned potential and then loosely by DFT, which in a few left the potential's cell as it was.", "The states at the Fermi level are averaged over about 0.1 eV.", "A label such as Hg1 counts that element's sites, in the structure's order.", "r²SCAN puts Eu's filled 4f levels too high, which narrows the gap of a compound of divalent Eu or closes it, and its volume can be 5% too small.", "r²SCAN can choose the wrong magnetic order in a metal."], "caution": "Some of these results are doubtful; see the notes after them.", "values": {"formation_energy_eV_per_atom": -0.323, "energy_above_hull_meV_per_atom": 7, "cohesive_energy_eV_per_atom": 1.07, "band_gap_eV": 0.0, "states_at_fermi_level_per_eV_per_atom": 0.49, "unenhanced_sommerfeld_coefficient_mJ_per_K2_per_mol_of_atoms": 1.14, "density_g_per_cm3": 12.35, "volume_Å3_per_atom": 25.88, "magnetic_order": "antiferromagnetic", "kind_of_order_is_decided_in_this_method": true, "net_moment_μB_per_formula_unit": 0.0, "formation_energy_with_spin_orbit_eV_per_atom": -0.334, "band_gap_with_spin_orbit_eV": 0.0, "states_at_fermi_level_with_spin_orbit_per_eV_per_atom": 0.55, "dimensions_of_bonding": 3, "is_polar": false, "nearest_neighbours_Å": {"Hg–Hg": 3.19, "Eu–Hg": 3.31}, "neighbours": {"Eu": "12 Hg (4 at 3.31, 4 at 3.35 and 4 at 3.36 Å) [cuboctahedron]", "Hg1": "8 Hg (4 at 3.28 and 4 at 3.38 Å) and 4 Eu at 3.36 Å [cuboctahedron]", "Hg2": "10 Hg at 3.19 to 3.38 Å and 2 Eu at 3.31 Å [cuboctahedron]", "Hg3": "10 Hg at 3.25 to 3.36 Å and 2 Eu at 3.35 Å [cuboctahedron]"}, "lowest_mixture_of_other_formulas": [{"formula": "EuHg8", "space_group": "I4/mmm", "share_of_atoms": 0.6, "formation_energy_eV_per_atom": -0.232, "structure_is_by_analogy": true}, {"formula": "EuHg3", "space_group": "P6_3/mmc", "share_of_atoms": 0.4, "formation_energy_eV_per_atom": -0.475, "structure_is_from": "the Materials Project"}], "energy_above_that_mixture_meV_per_atom": 6}, "structure": {"cell": {"a": 4.643, "b": 13.804, "c": 4.846}, "sites": [["Eu", "2a", 0, 0, 0], ["Hg", "2c", 0.5, 0, 0.5], ["Hg", "4i", 0, 0.3292, 0], ["Hg", "4j", 0, 0.1674, 0.5]], "relaxed_in": "r²SCAN", "before_relaxation": {"source": "a calculated one from the Open Quantum Materials Database", "space_group": "Cmmm", "cell": {"a": 4.688, "b": 13.78, "c": 4.806}, "sites": [["Eu", "2a", 0, 0, 0], ["Hg", "2c", 0.5, 0, 0.5], ["Hg", "4i", 0, 0.3318, 0], ["Hg", "4j", 0, 0.1659, 0.5]]}}, "notes_on_the_results": {"notes": ["The formation energy is relative to distorted bcc Eu (antiferromagnetic in r²SCAN) and solid Hg.", "The crystal lies 7 meV per atom above another structure of this formula, one built by analogy with a form of SrHg₅, in space group C2/m. That structure has a formation energy of −0.330 eV per atom and 25.6 Å³ per atom, and is listed with 6 atoms in its primitive cell. On its own mesh of k-points, that structure's gap is zero in r²SCAN.", "The relaxed crystal is itself among the listed phases, one from OQMD.", "A non-collinear magnetic order, of which none was calculated, is likely to be lower."]}, "run_times": {"relaxation_and_ground_state": ["The learned potential PET-OMat, first guess at the structure, which DFT may not use (6 atoms): 10 s on 4 vCPUs (AMD EPYC).", "Our DFT code, r²SCAN single point, 8 runs (spin-polarised): from 5 s (6 atoms, 75 k-points) to 13 s (6 atoms, 384 k-points, light settings) on 4 vCPUs (AMD EPYC), summing to 77 s.", "Our DFT code, r²SCAN single point, 5 runs (spin-polarised, light settings): from 7 s (12 atoms, 135 k-points) to 50 s (24 atoms, 96 k-points) on 16 vCPUs (Intel Xeon), summing to 1.8 min.", "Our DFT code, r²SCAN relaxation, 3 runs (spin-polarised): from 26 s (6 atoms, 240 k-points, 8 steps) to 83 s (12 atoms, 288 k-points, 4 steps) on 16 vCPUs (Intel Xeon), summing to 2.3 min.", "Our DFT code, r²SCAN single point with band energies (12 atoms, 288 k-points, bands at 216 k-points, spin-polarised): 92 s on 16 vCPUs (Intel Xeon).", "Our DFT code, r²SCAN single point with density of states (12 atoms, 75 k-points, 600-point k-mesh for the density of states, spin-polarised): 40 s on 16 vCPUs (Intel Xeon).", "Our DFT code, r²SCAN+SOC single point with density of states (12 atoms, 75 k-points, 600-point k-mesh for the density of states): 2.4 min on 16 vCPUs (Intel Xeon).", "Together these used 2.4 vCPU-hours."]}}